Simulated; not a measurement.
{"guest": "Ti", "face": "tetragonal WSi₂(112)", "about": "Ti in place of Si, from the face inwards. That bears on whether it gathers at the face of a growing film of WSi2, or is buried in it. The face was cut from the crystal with a = 3.23, c = 7.86 Å, with Si outermost. Its outer atoms shift off their symmetric places, in patterns that lie within 0.02 eV a cell of one another.", "method": "Plane-wave PAW DFT in VASP 6.6.1, with its usual datasets at 450 eV. rev-vdW-DF2 made the structures, from the proposals of the learned potential PET-MAD. RPBE, BEEF-vdW and r²SCAN+rVV10 are single points on those, with all lengths scaled to each one's own lattice. The face is an ideal one, in a small cell with no other defect, and energies are electronic unless they say otherwise. The slab is W20Si48, 10.4 Å thick with its lowest 20 atoms held, in a cell of 0.83 nm² by 24 Å. Its k-mesh is 3×2 shifted for structures and 4×4 shifted for energies, which are extrapolated from a Gaussian smearing of 0.2 eV, and have a dipole correction. The slab's runs have no spin, and each state was tested for a magnet from one start in rev-vdW-DF2. Against rev-vdW-DF2's, lengths are +0.5% in RPBE, +0.0% in BEEF-vdW, -0.6% in r²SCAN+rVV10. The guest is counted from solid Ti, and the atom that it replaces from solid Si, which needn't be in equilibrium with this compound.", "search": "One Si atom was replaced in each of 4 of its planes. At each site, PET-MAD relaxed 32 starts up to 1.5 Å off the site, and DFT the lowest one or two that stayed within 2.4 Å of it and left the other atoms on theirs. Any structure in which whole planes of the film had slid was set aside, even if lower, since these values are for the unfaulted film. The guest may be lower between the atoms, on top of the face, or where a neighbour has filled the site, none of which is sought here, and nor is any barrier.", "known_errors": ["Our check against measurements, mostly quoted ones, had only lone atoms in pure metals, with no halogen and only two on a lattice site. It added the interstitials' zero-point energies. For the deepest H's energy against the enthalpy of solution in the bulk, in 14 cases (H), rev-vdW-DF2 was off by a mean 0.11 eV (24% of their mean size), and by 21% in the changes between them, which met our mark. The first figure is 42% in RPBE, 52% in BEEF-vdW and 23% in r²SCAN+rVV10. For the face's state against the deepest, beside the enthalpy of segregation, in 15 cases (C, S, Si and H), rev-vdW-DF2 was off by a mean 0.29 eV (23% of their mean size), and by 56% in the changes between them, which missed our mark. The first figure is 25% in RPBE, 25% in BEEF-vdW and 30% in r²SCAN+rVV10. Those on a lattice site were off by 0.70 eV (50%) and 0.75 eV (79%), against measurements that we had marked beforehand as weak.", "In random samples, the differences between a case's states and tops moved by a mean 0.01 eV (1% of their mean size) and at most 0.10 eV, in 174 cases, with two more k-points each way in rev-vdW-DF2. Lone atoms' formation energies then moved by a mean 0.01 eV (1% of their mean size) and at most 0.14 eV, in 171 cases. The Bader charges' grid wasn't tested.", "Our DFT code, a second code with its own datasets, differed on the energies between states and tops by a mean 0.02 eV (1% of their mean size) and at most 0.14 eV, in 122 cases, and in r²SCAN+rVV10 by a mean 0.02 eV (1% of their mean size) and at most 0.15 eV, in 122 cases. It didn't repeat the formation energies.", "On lattice sites, a larger slab moved those differences in rev-vdW-DF2 by a mean 0.11 eV (13% of their mean size) and at most 0.53 eV, in 18 cases, and the formation energies by a mean 0.09 eV (5% of their mean size) and at most 0.59 eV, in 20 cases.", "Between the atoms, a larger slab moved those differences in rev-vdW-DF2 by a mean 0.08 eV (4% of their mean size) and at most 0.37 eV, in 9 cases, and the formation energies by a mean 0.05 eV (4% of their mean size) and at most 0.20 eV, in 9 cases.", "With three times the starts, on the same potential, 1 of 119 states and 1 of 15 tops were new or over 0.05 eV lower."], "sites": [{"site_under_the_outermost_atoms_Å": 0.0, "the_guest_lies": "in the site", "formation_energy_eV": {"rev-vdW-DF2": -0.08, "RPBE": -0.1, "BEEF-vdW": -0.13, "r²SCAN+rVV10": -0.2, "range": "0.12 eV, 94% of their mean size", "signs": "agree"}, "energy_over_that_at_4.4_Å_eV": {"rev-vdW-DF2": -0.63, "RPBE": -0.71, "BEEF-vdW": -0.76, "r²SCAN+rVV10": -0.77, "range": "0.14 eV, 20% of their mean size", "signs": "agree"}, "in_rev-vdW-DF2": {"move_off_the_site_Å": 0.11, "height_over_the_clean_face's_outermost_atoms_Å": 0.09, "nearest_neighbours_Å": {"W": [2.58, 2.75], "Si": [2.62, 2.65, 2.67, 2.94, 2.96]}, "bader_charge_e": 1.08, "largest_move_of_a_film_atom_Å": 0.18, "it_and_its_neighbours_Å": "Ti 0.00 0.00 0.09; W 0.01 -2.20 -1.26; Si 0.01 0.14 -2.52; Si -2.23 1.33 -0.44; Si 2.25 1.33 -0.44; W 0.01 2.39 -1.25; Si -2.25 -0.93 -1.56; Si 2.27 -0.93 -1.56"}}, {"site_under_the_outermost_atoms_Å": 0.5, "the_guest_lies": "beside or over the vacancy, rather than in it", "formation_energy_eV": {"rev-vdW-DF2": 0.06, "RPBE": 0.05, "BEEF-vdW": 0.02, "r²SCAN+rVV10": -0.03, "range": "0.09 eV, of values near zero", "signs": "too near zero to tell"}, "energy_over_that_at_4.4_Å_eV": {"rev-vdW-DF2": -0.49, "RPBE": -0.57, "BEEF-vdW": -0.61, "r²SCAN+rVV10": -0.61, "range": "0.12 eV, 21% of their mean size", "signs": "agree"}, "in_rev-vdW-DF2": {"move_off_the_site_Å": 1.22, "height_over_the_clean_face's_outermost_atoms_Å": 0.23, "nearest_neighbours_Å": {"Si": [2.48, 2.64, 2.67, 2.99], "W": [2.68, 2.75]}, "bader_charge_e": 1.07, "largest_move_of_a_film_atom_Å": 0.83, "it_and_its_neighbours_Å": "Ti 0.00 0.00 0.23; Si -0.06 1.29 -1.89; Si 1.50 -2.14 -0.15; Si -1.56 -2.13 -0.18; W 2.25 0.13 -1.23; W -2.33 0.14 -1.22; Si 1.88 2.32 0.05"}}, {"site_under_the_outermost_atoms_Å": 2.5, "the_guest_lies": "in the site", "formation_energy_eV": {"rev-vdW-DF2": 0.14, "RPBE": 0.24, "BEEF-vdW": 0.22, "r²SCAN+rVV10": 0.13, "range": "0.11 eV, 60% of their mean size", "signs": "agree"}, "energy_over_that_at_4.4_Å_eV": {"rev-vdW-DF2": -0.41, "RPBE": -0.38, "BEEF-vdW": -0.41, "r²SCAN+rVV10": -0.45, "range": "0.07 eV, 17% of their mean size", "signs": "agree"}, "in_rev-vdW-DF2": {"move_off_the_site_Å": 0.09, "height_over_the_clean_face's_outermost_atoms_Å": -2.46, "nearest_neighbours_Å": {"Si": [2.61, 2.64, 2.65, 2.65, 2.69, 3.12, 3.13, 3.16], "W": [2.64, 2.66, 2.69, 2.69, 2.72]}, "bader_charge_e": 1.14, "largest_move_of_a_film_atom_Å": 0.4, "it_and_its_neighbours_Å": "Ti 0.00 0.00 -2.46; Si -0.03 -2.26 -3.77; W -0.03 -2.30 -1.16; Si -0.39 -0.04 0.16; Si 2.25 -1.09 -1.59; Si -0.03 2.31 -3.76; W -0.03 2.33 -1.18; W 2.28 1.23 -3.16; W -0.03 0.07 -5.14; Si -2.32 -1.04 -1.57; W -2.33 1.22 -3.15; Si 2.23 -1.05 -4.38; Si 2.14 1.21 -0.52; Si -2.28 -1.05 -4.38"}}, {"site_under_the_outermost_atoms_Å": 4.4, "the_guest_lies": "in the site", "formation_energy_eV": {"rev-vdW-DF2": 0.55, "RPBE": 0.61, "BEEF-vdW": 0.63, "r²SCAN+rVV10": 0.57, "range": "0.08 eV, 14% of their mean size", "signs": "agree"}, "in_rev-vdW-DF2": {"move_off_the_site_Å": 0.37, "height_over_the_clean_face's_outermost_atoms_Å": -4.04, "nearest_neighbours_Å": {"W": [2.53, 2.61, 2.75, 2.76, 3.02], "Si": [2.63, 2.63, 2.73, 2.74, 2.84, 2.89, 2.89]}, "bader_charge_e": 1.14, "largest_move_of_a_film_atom_Å": 0.3, "it_and_its_neighbours_Å": "Ti 0.00 0.00 -4.04; W 0.00 2.34 -3.08; W 0.00 -2.45 -3.13; Si 2.30 -1.26 -3.79; Si -2.30 -1.26 -3.79; Si 0.00 2.14 -5.74; Si 0.00 -0.03 -1.31; W 2.30 1.07 -5.11; W -2.30 1.07 -5.12; Si 0.00 -2.30 -5.71; Si -2.24 1.03 -2.54; Si 2.24 1.03 -2.53; W 0.00 -0.07 -7.07"}}], "run_times": ["rev-vdW-DF2 single points on a crystal at several volumes in VASP, 3 runs (2 to 3 atoms): 327 to 539 s each on 16 vCPUs (AMD EPYC, Intel Xeon).", "RPBE single points on a crystal at several volumes in VASP, 3 runs (2 to 3 atoms): 23 to 76 s each on 16 vCPUs (AMD EPYC, Intel Xeon).", "BEEF-vdW single points on a crystal at several volumes in VASP, 3 runs (2 to 3 atoms): 395 to 552 s each on 16 vCPUs (AMD EPYC).", "r²SCAN+rVV10 single points on a crystal at several volumes in VASP, 3 runs (2 to 3 atoms): 160 to 367 s each on 16 vCPUs (AMD EPYC).", "a search with the learned potential PET-MAD, 5 runs (68 atoms): 44 to 108 s each on 16 vCPUs (AMD EPYC, Intel Xeon).", "rev-vdW-DF2 relaxation of a slab in VASP, with the learned potential PET-MAD choosing the steps, 7 runs (68 atoms): 557 to 1,420 s each on 16 vCPUs (AMD EPYC, Intel Xeon).", "rev-vdW-DF2 single point on a slab in VASP, with Bader's charges by critic2, 6 runs (68 atoms): 570 to 984 s each on 16 vCPUs (AMD EPYC, Intel Xeon).", "RPBE, BEEF-vdW and r²SCAN+rVV10 single points on a slab in VASP, 5 runs (68 atoms): 2,768 to 3,769 s each on 16 vCPUs (AMD EPYC).", "rev-vdW-DF2 test for spin in VASP, 5 runs (68 atoms): 978 to 4,695 s each on 16 vCPUs (AMD EPYC, Intel Xeon)."]}